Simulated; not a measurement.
{"step": "CH2C(O)CHC* → CH2CCHC* + O*", "face": "Ni₂Al₃(10-11)", "about": "Part of a network of reactions for the thermal atomic layer deposition of Ni2Al3 on itself. The slab was cut from the crystal at rev-vdW-DF2's lattice (a = 4.023, c = 4.895 Å), and is 8.5 Å thick, with its lowest 56% of atoms held and Al outermost. In rev-vdW-DF2 it had the lowest surface energy of 27 endings of 9 low-index faces that aren't polar, each in its smallest cell, at chemical potentials midway between those of the film's equilibria with its two neighbouring solids. In rev-vdW-DF2's tests of this slab with Cl, CO and an adatom, a finer k-mesh than the energies' moved an energy of adsorption by up to 0.01 eV (0.9%), a wider cell (where the site was the same) by 0.01 eV (0.9%), and more held layers by 0.04 eV (2.9%), where the percentages are of those energies' mean size.", "method": "Plane-wave PAW DFT in our DFT code. rev-vdW-DF2 made the structures and vibrations, from starts that learned potentials proposed, and r²SCAN+rVV10, optB88-vdW and RPBE are single points on those structures. optB88-vdW is close kin to rev-vdW-DF2, so their agreement shows little, and RPBE has no dispersion, so it binds large fragments too weakly. A star marks what is adsorbed. Each fragment is alone in its cell on a clean face, where a film that grows is crowded and rough. Energies are electronic, with no zero-point energy unless they say so. The slab is Al60Ni30, with its lowest 50 atoms held, in a cell of 1.21 nm² by 27.5 Å, with a dipole correction. Its k-mesh is 2×2 shifted for structures and 3×3 for energies, which are extrapolated from a Gaussian smearing of 0.2 eV. Each energy had a search for lower electronic states. rev-vdW-DF2's also tested for a magnet, and the other methods have spin only where it found one. Wavenumbers are with the slab held still, so by the reduced mass the stretch of a bond to one of its atoms is too low, by up to about half where that atom is much the lighter. Reactants and products are each at their lowest found, and apart, from runs that aren't among those timed here. Atoms count as bonded within 1.22 times the sum of their covalent radii plus 0.1 Å, and hollows of different stacking aren't told apart.", "search": "The learned potential PET-MAD began 18 scans and 40 guesses with the bonds half made, and refined the lowest, which it also tried at 24 other places. Another learned potential climbed from 32 copies of the lowest tops. DFT tried 2 of the lowest paths, and a lower one may exist. Moves between sites and conformers are taken to be faster than the step. One calculator jumped between all these structures, which is the likely cause of any warning on its trajectory's energy.", "known_errors": ["Against 15 barriers of small molecules on Ru, Rh, Ir and NiAl, derived from measurements (three are those of functionals that match molecular beams, one of them RPBE), the mean absolute error was 0.41 eV (46% of the mean size) in rev-vdW-DF2, 0.50 (55%) in r²SCAN+rVV10, 0.35 (39%) in optB88-vdW and 0.16 (18%) in RPBE. On average rev-vdW-DF2 put the 7 from the gas 0.56 eV (77%) too low, the 5 splittings on the surface 0.29 eV (31%) too low and the 3 recombinations 0.28 eV (22%) too high. In rev-vdW-DF2, 29 differences between them of over 0.2 eV (0.87 on average) were 58% off, and 86% had the right sign. So rev-vdW-DF2 missed our pass mark (0.2 eV and 25%, with differences under 50% off and 85% right in sign). RPBE met it. Trends between faces are barely tested. No measured case had a halogen, a precursor or a large ligand, or was on Mo or a silicide.", "A random 162 steps were searched again on PET-MAD alone, about three times as hard and from another seed. In rev-vdW-DF2 its top was over 0.1 eV lower (about 14% of a typical barrier) in 24, and that much higher in 11. Only 10 of the lower ones were converged saddles that lead to the products, and those were at most 0.5 eV lower.", "As a test of the program alone, VASP made r²SCAN+rVV10 single points on the same structures for 1099 steps of smaller fragments without spin. Its barriers differed from our DFT code's by a mean 0.004 eV (0.6% of their mean size), and by at most 0.03."], "outcome": "The top is a saddle that was converged on DFT's forces, with a negative curvature along its mode. DFT relaxations from its two sides gave the structures before and after it. Those could stop at 0.05 eV/Å, so either may be a shelf and no true minimum.", "top_above_the_reactants_eV": {"rev-vdW-DF2": 1.35, "r²SCAN+rVV10": 1.47, "optB88-vdW": 1.29, "RPBE": 1.37, "range": "0.18 eV, 13% of their mean size (0.18 eV without RPBE)"}, "reaction_energy_eV": {"rev-vdW-DF2": -0.57, "r²SCAN+rVV10": -0.56, "optB88-vdW": -0.67, "RPBE": -0.61, "range": "0.11 eV, 18% of their mean size (0.11 eV without RPBE)", "signs": "agree"}, "rates": {"about": "By transition-state theory, at kT/h over the highest in free energy of the top and the two sides, with no tunnelling, diffusion or count of equivalent paths. Where two fragments meet, a constant is per site, and is to be multiplied by both coverages. The adsorbate's atoms vibrate harmonically on a rigid slab, with imaginary modes and those under 50 cm⁻¹ raised to that, which understates the entropy of what is loosely bound.", "°C": [200, 300, 400], "forward": {"rev-vdW-DF2_zero_point_change_to_the_top_eV": -0.11, "rev-vdW-DF2_prefactor_over_the_top_at_300_°C_per_s": "2.1e+13", "log10_rate_constant_per_s": {"rev-vdW-DF2": [0.0, 2.4, 4.1], "r²SCAN+rVV10": [-1.2, 1.4, 3.3], "optB88-vdW": [0.6, 2.9, 4.6], "RPBE": [-0.2, 2.3, 4.0], "range": [1.8, 1.5, 1.3], "range_without_RPBE": [1.8, 1.5, 1.3]}}, "backward": {"rev-vdW-DF2_zero_point_change_to_the_top_eV": -0.03, "rev-vdW-DF2_prefactor_over_the_top_at_300_°C_per_s": "9.0e+12", "log10_rate_constant_per_s": {"rev-vdW-DF2": [-7.2, -3.6, -1.1], "r²SCAN+rVV10": [-8.3, -4.6, -1.9], "optB88-vdW": [-7.6, -4.0, -1.5], "RPBE": [-7.8, -4.1, -1.6], "range": [1.1, 1.0, 0.8], "range_without_RPBE": [1.1, 1.0, 0.8]}}}, "in_rev-vdW-DF2": {"apart": {"CH2C(O)CHC*": "C to 4 Al; C to 1 Al (×2); O to 2 Al", "CH2CCHC*": "C to 4 Al; C to 2 Al; C to 1 Al (×2)", "O*": "O to 3 Al"}, "along_the_path": {"before": {"eV_against_the_top_on_the_structures_mesh": -1.16, "parting_C4–O8_Å": 1.38, "bonded": "C to 4 Al; C to 1 Al (×2); O to 2 Al"}, "top": {"eV_against_the_top_on_the_structures_mesh": 0.0, "parting_C4–O8_Å": 2.03, "bonded": "C to 4 Al; C to 1 Al (×3); O to 2 Al"}, "after": {"eV_against_the_top_on_the_structures_mesh": -1.76, "parting_C4–O8_Å": 3.6, "bonded": "C to 4 Al; C to 2 Al; C to 1 Al (×2); O to 3 Al"}}, "at_the_top": {"bonds_to_the_slab_Å": {"C1–Al(s)": [2.02, 2.09, 2.1, 2.12], "C2–Al(s)": [2.22], "C4–Al(s)": [2.25], "C5–Al(s)": [2.1], "O8–Al(s)": [1.81, 1.82]}, "own_bonds_Å": {"C1–C2": 1.49, "C2–H3": 1.1, "C2–C4": 1.38, "C4–C5": 1.44, "C5–H6": 1.1, "C5–H7": 1.1}, "bader_charge_e": -4.44, "bader_charges_e": {"C1": -2.11, "C2": -0.14, "H3": 0.05, "C4": -0.34, "C5": -0.49, "H6": 0.03, "H7": 0.03, "O8": -1.47}, "work_function_eV": {"clean": 3.87, "with_it": 3.9}, "largest_move_of_a_slab_atom_Å": 0.42, "wavenumbers_cm-1": "407i 138 219 237 286 294 373 449 476 498 514 578 621 752 849 922 1028 1040 1163 1343 1459 2920 2932 3006", "structure_Å": "C1 0.00 0.00 0.88; C2 -0.26 -1.01 1.95; H3 -0.88 -0.78 2.83; C4 0.16 -2.32 1.76; C5 -0.09 -3.67 2.19; H6 -1.05 -3.78 2.72; H7 0.73 -4.12 2.77; O8 2.12 -2.28 1.24; Al(s) 1.65 -1.01 0.02; Al(s) -1.62 0.97 0.00; Al(s) 0.98 1.58 0.11; Al(s) -0.93 -1.63 -0.08; Al(s) -0.31 -4.47 0.26; Al(s) 2.48 -3.58 0.03"}}, "run_times": ["a search for a fragment's poses with the learned potential PET-MAD (98 atoms): 1,010 s on 16 vCPUs (AMD EPYC).", "a search for a step's saddles with the learned potential PET-MAD (98 atoms): 1,004 s on 16 vCPUs (Intel Xeon).", "rev-vdW-DF2 search for a saddle and its ends in our DFT code, with the learned potential PET-MAD choosing the steps (98 atoms): 1,082 s on 16 vCPUs (AMD EPYC).", "rev-vdW-DF2 relaxation of a slab in our DFT code (90 atoms): 31 s on 16 vCPUs (AMD EPYC).", "rev-vdW-DF2 single point on a slab in our DFT code, with a search for lower electronic states, 3 runs (90 to 98 atoms): 22 to 587 s each on 16 vCPUs (AMD EPYC, Intel Xeon).", "r²SCAN+rVV10 single point on a slab in our DFT code, with a search for lower electronic states, 2 runs (90 to 98 atoms): 209 to 314 s each on 16 vCPUs (Intel Xeon).", "optB88-vdW single point on a slab in our DFT code, with a search for lower electronic states, 2 runs (90 to 98 atoms): 57 to 123 s each on 16 vCPUs (AMD EPYC, Intel Xeon).", "RPBE single point on a slab in our DFT code, with a search for lower electronic states, 2 runs (90 to 98 atoms): 58 to 205 s each on 16 vCPUs (Intel Xeon).", "searches for saddles and their ends with a learned potential, and not DFT (98 atoms): 18 s on one shared H100.", "rev-vdW-DF2 force constants of an adsorbate by finite differences in our DFT code, 2 runs (98 atoms): 379 to 452 s each on 16 vCPUs (AMD EPYC)."]}